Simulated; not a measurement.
{"formula": "SrLaInO4", "space_group": "Pca2_1", "property": "electronic permittivity and Born charges", "method": {"name": "HSE06 perturbation theory, with the ions held, on the structure from r²SCAN", "program": "dft", "known_error": "In our tests of HSE06 on 19 crystals without moments, the electronic permittivity was typically 2% from the measured one, and at worst 35% too low."}, "notes": ["The indices and the reflectance, at normal incidence, hold well below the gap and above the vibrations, and the polarisability is by Clausius and Mossotti's relation. A single permittivity is a mean over directions, and the single index and the reflectance follow from the mean electronic permittivity. The principal indices are listed lowest first, and the birefringence is their spread.", "Tensors have x along a and y in the plane of a and b, and a Born tensor is that of the atom at its site's listed position, with a row for each direction of the field. An element's sites are numbered in the structure's order.", "The structure's stability wasn't tested in HSE06.", "The remaining notes are on the crystal's structure and ground state.", "The gap in r²SCAN is typically 20 to 30% too narrow, by our tests."], "values": {"electronic_permittivity": 3.82, "refractive_index": 1.95, "principal_refractive_indices": [1.952, 1.954, 1.956], "birefringence": 0.004, "reflectance_below_the_gap": 0.104, "electronic_polarisability_Å3_per_formula_unit": 12.6, "electronic_permittivity_tensor": [[3.83, 0, 0], [0, 3.82, 0], [0, 0, 3.81]], "born_charges_e": [{"site": "Sr", "mean": 2.45, "tensor": [[2.58, 0.03, 0], [0.11, 2.38, 0.01], [0.1, -0.04, 2.4]]}, {"site": "La", "mean": 3.99, "tensor": [[4.18, 0.15, -0.16], [0.01, 3.9, 0.23], [0, 0.22, 3.9]]}, {"site": "In", "mean": 3.3, "tensor": [[3.13, 0.12, -0.12], [0.13, 3.39, -0.03], [0.07, -0.08, 3.39]]}, {"site": "O1", "mean": -2.38, "tensor": [[-2.15, -0.19, 0.3], [-0.15, -2.38, -0.19], [0.29, -0.19, -2.6]]}, {"site": "O2", "mean": -2.43, "tensor": [[-2.01, 0.33, 0.12], [0.33, -2.77, 0.18], [0.18, 0.12, -2.52]]}, {"site": "O3", "mean": -2.38, "tensor": [[-2.54, 0.07, -0.02], [0.09, -2.65, -0.19], [-0.01, -0.19, -1.94]]}, {"site": "O4", "mean": -2.56, "tensor": [[-3.18, 0.22, 0.34], [0.26, -1.87, 0.19], [0.25, 0.18, -2.62]]}]}, "structure": {"cell": {"a": 12.557, "b": 5.945, "c": 5.86}, "sites": [["Sr", "4a", 0.1477, 0.2067, 0], ["La", "4a", 0.146, 0.6932, 0.4808], ["In", "4a", 0.0005, 0.2461, 0.4895], ["O", "4a", 0.0281, 0.46, 0.7804], ["O", "4a", 0.0324, 0.9511, 0.69], ["O", "4a", 0.1696, 0.3008, 0.4138], ["O", "4a", 0.1744, 0.7756, 0.0823]], "relaxed_in": "r²SCAN", "starting_structure": "a calculated one from the Materials Project"}, "ground_state": {"method": "r²SCAN", "program": "dft", "energy_above_hull_meV_per_atom": 35, "magnetic_order": "none"}, "run_times": {"this_property": ["HSE06 single point (28 atoms, 8 k-points): 34 s on 16 vCPUs (Intel Xeon).", "HSE06 DFPT permittivity and Born charges with their ground state (28 atoms, 8 k-points, further k-points of its own for the field's response): 3.8 min on 16 vCPUs (Intel Xeon).", "Together these used 69 vCPU-minutes."]}}